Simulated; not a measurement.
{"formula": "CsGdSe2", "space_group": "R-3m", "property": "relaxed structure and formation energy", "method": {"name": "r²SCAN+rVV10", "program": "dft"}, "notes": ["A learned potential took the relaxation's first steps, and DFT finished it. No distortion of lower symmetry was looked for, except any that an order of spins or orbitals brings, so the crystal may be unstable against one.", "The hull is built from a list of measured and predicted phases of these elements, in the same method. Most of those were relaxed by a learned potential and then loosely by DFT, which in a few left the potential's cell as it was.", "The formation energy is relative to bcc Cs, ferromagnetic hcp Gd and trigonal Se.", "Its gap is called direct or indirect in the zone of the magnetic cell, which is twice as large as the crystal's primitive cell and folds its bands.", "The gap in r²SCAN+rVV10 is typically 20 to 30% too narrow, by our tests.", "r²SCAN+rVV10 can choose the wrong magnetic order, or give one to a crystal that really has none."], "caution": "Some of these results are doubtful; see the notes after them.", "structure": {"cell": {"a": 4.256, "c": 24.956}, "sites": [["Cs", "3a", 0, 0, 0], ["Gd", "3b", 0, 0, 0.5], ["Se", "6c", 0, 0, 0.2294]], "relaxed_in": "r²SCAN+rVV10", "before_relaxation": {"source": "a calculated one from the Alexandria database", "space_group": "R-3m", "cell": {"a": 4.319, "c": 25.104}, "sites": [["Cs", "3a", 0, 0, 0], ["Gd", "3b", 0, 0, 0.5], ["Se", "6c", 0, 0, 0.2288]]}}, "values": {"formation_energy_eV_per_atom": -2.012, "energy_above_hull_meV_per_atom": 0, "cohesive_energy_eV_per_atom": 4.63, "band_gap_eV": 2.16, "gap_is_direct": false, "least_direct_gap_eV": 2.25, "density_g_per_cm3": 5.7, "volume_Å3_per_atom": 32.62, "magnetic_order": "antiferromagnetic", "kind_of_order_is_decided_in_this_method": true, "net_moment_μB_per_formula_unit": 0.0, "dimensions_of_bonding": 3, "is_polar": false, "nearest_neighbours_Å": {"Gd–Se": 2.91, "Cs–Se": 3.57}, "neighbours": {"Cs": "6 Se at 3.57 Å", "Gd": "6 Se at 2.91 Å [GdSe₆ octahedron, angles 86 to 94°]", "Se": "3 Gd at 2.91 Å and 3 Cs at 3.57 Å"}, "lowest_mixture_of_other_formulas": [{"formula": "CsGd3Se5", "space_group": "Pnma", "share_of_atoms": 0.75, "formation_energy_eV_per_atom": -2.101, "structure_is_by_analogy": true}, {"formula": "Cs2Se", "space_group": "Pnma", "share_of_atoms": 0.25, "formation_energy_eV_per_atom": -1.319, "structure_is_from": "the Materials Project"}], "energy_above_that_mixture_meV_per_atom": -106}, "notes_on_the_results": {"notes": ["Through its 6 Se, Gd shares edges with 6 Gd. That count leaves out Cs.", "Another structure of this formula, one built by analogy with a form of CsGdS₂, in space group P6_3/mmc, lies 2 meV per atom below the crystal, which counts as a tie, and has nearly the same volume.", "The relaxed crystal is itself among the listed phases, one built by analogy with a form of RbGdSe₂."], "on_the_method": {"known_error": "On compounds with a large volume per atom in our tests, it missed measured formation enthalpies by 0.06 eV per atom and volumes by 1.7% on average. Its competing phases and elements may have used any of our builds. Put on one zero, their energies agreed within 0.13 meV per atom in nine of ten, but about one magnetic run in fifty ended in another state."}}, "run_times": {"relaxation_and_ground_state": ["The learned potential PET-OMat, first guess at the structure, which DFT may not use (4 atoms): 8 s on 4 vCPUs (Intel Xeon).", "r²SCAN+rVV10 single point, 11 runs (spin-polarised): from 5 s (4 atoms, 50 k-points, light settings) to 24 s (4 atoms, 392 k-points) on 4 vCPUs, summing to 2.1 min.", "r²SCAN+rVV10 single point (8 atoms, 196 k-points, spin-polarised): 11 s on 16 vCPUs (AMD EPYC).", "r²SCAN+rVV10 relaxation (4 atoms, 81 k-points, spin-polarised, 5 steps): 15 s on 4 vCPUs (AMD EPYC).", "r²SCAN+rVV10 single point with band energies, 2 runs (8 atoms, 196 k-points, spin-polarised): 11 s (bands at 32 k-points) and 14 s (bands at 85 k-points) on 16 vCPUs (AMD EPYC).", "Together these used 19 vCPU-minutes."]}}